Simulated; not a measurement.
{"formula": "Ti4TaFe", "space_group": "C2/m", "property": "electric field gradients and quadrupole couplings", "method": {"name": "r²SCAN", "program": "dft", "known_error": "In our tests on 74 crystals, none a known magnet or with a U, 83 quadrupole couplings lay typically 10% from the measured ones, but small ones can be far off, and in four salts with nearly degenerate d orbitals Fe's Mössbauer splittings were mostly 1.6 to 3 times too large."}, "notes": ["The gradients are for atoms at rest. Vzz is the tensor's principal value of largest size. A coupling is the size of eQVzz/h, for the isotope's tabulated quadrupole moment Q (Stone, IAEA, INDC(NDS)-0833, 2021). A site's number counts its element's sites in the structure's order.", "Spin–orbit coupling is left out, which can move the gradients at and beside Ta. In our tests it moved some heavy elements' by next to nothing, and Bi's in Bi₂Se₃ by over half.", "The gradients are those of the magnetic state, whose order, uneven filling of the orbitals or slight distortion can give a site a gradient or an asymmetry that the structure's symmetry forbids. Where it makes a site's atoms differ, the largest is given. An NQR line leaves out the hyperfine field of that order, which would split it.", "The remaining notes are on the crystal's structure and ground state.", "r²SCAN puts the magnetic metals Cr, Fe and Co too low in energy beside many of their compounds, so one that has been made can seem unstable, most of all where that element is among its competing phases.", "r²SCAN can give a metal moments that are too large, or that the real one lacks, and can choose the wrong order."], "caution": "Some of these results are doubtful; see the notes after them.", "values": {"sites": {"Ti1": {"Vzz_1e21_V_per_m2": -1.04, "asymmetry": 0.38, "Vzz_axis": "at 39° to its shortest bond (to Fe)", "isotope": "49Ti", "quadrupole_coupling_size_MHz": 6.19, "highest_NQR_line_MHz": 1.31}, "Ti2": {"Vzz_1e21_V_per_m2": 2.48, "asymmetry": 0.88, "Vzz_axis": "at 24° to its shortest bond (to Ti)", "isotope": "49Ti", "quadrupole_coupling_size_MHz": 14.8, "highest_NQR_line_MHz": 2.92}, "Ta": {"Vzz_1e21_V_per_m2": -8.73, "asymmetry": 0.22, "isotope": "181Ta", "quadrupole_coupling_size_MHz": 669, "highest_NQR_line_MHz": 143}, "Fe": {"Vzz_1e21_V_per_m2": 2.51, "asymmetry": 0.06}}}, "structure": {"cell": {"a": 9.352, "b": 4.471, "c": 5.444, "beta": 123.75}, "sites": [["Ti", "4i", 0.2989, 0, 0.6573], ["Ti", "4i", 0.3504, 0, 0.1901], ["Ta", "2a", 0, 0, 0], ["Fe", "2c", 0, 0, 0.5]], "relaxed_in": "r²SCAN", "starting_structure": "a calculated one from the Alexandria database"}, "ground_state": {"method": "r²SCAN", "program": "dft", "energy_above_hull_meV_per_atom": 70, "magnetic_order": "ferrimagnetic", "kind_of_order_is_decided_in_this_method": false}, "notes_on_the_results": {"notes": ["At Ta and Fe, a coarser mesh of k-points may change the gradient by up to a quarter, or by 0.04 × 10²¹ V/m² where it is small.", "Where the asymmetry is near 1, Vzz's sign and axis say little.", "The remaining notes are on the crystal's structure and ground state.", "The magnetic order is undecided, since the lowest states are too close to rank with confidence."]}, "run_times": {"this_property": ["r²SCAN single point with electric field gradients, 2 runs (6 atoms, spin-polarised): 1.9 min (1,960 k-points) and 4.1 min (4,212 k-points) on 16 vCPUs (AMD EPYC)."]}}